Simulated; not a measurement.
{"formula": "K3PdHS2O6Cl2", "space_group": "Cmc2_1", "property": "orbital make-up of the electronic states", "method": {"name": "r²SCAN, with Löwdin's projections of the states", "program": "our DFT code", "known_error": "In our tests on 61 crystals, our DFT code and VASP agreed within 0.05 eV on a centre and 1 point on a share nine times in ten, but another choice of orbitals often changes a share by 10 to 60% of itself, and typically moves a centre by 0.1 eV, or by 0.3 for an early metal's d and 0.7 for a metal's p."}, "notes": ["Our DFT code projects the states on free atoms' orbitals, made orthogonal by Löwdin's method, and our own script averages over energy, so counts and shares are approximate.", "A shell's centre is the mean energy of the middle 80% of its filled states, over all its element's atoms, and its marks are the means around their 10% and 90% points. Its count includes its share of the bonds, so a formally empty shell has one too.", "Energies are from the valence-band top, and states are counted down to −12 eV, or −17 for K 3p. A shell may have gaps between its marks, so its centre is a mean and needn't be a level. Weight in a distant band can pull a mark far out, and the centre too.", "The shares of the highest filled and the lowest empty state are means over any states that are degenerate with them. Those within 0.3 eV can differ, since a flatter band nearby can outweigh that state.", "The rest of the states lies in shells that aren't named, such as most elements' outer s, or in no orbital, as between the atoms. Most metals' empty p shells aren't projected on, so their neighbours' counts and shares take in part of that weight.", "The remaining notes are on the crystal's structure and ground state.", "In our tests on compounds of Rh, Ir, Pd, Pt or Au with oxygen or a halogen, the gap in r²SCAN was typically 30 to 50% narrower than HSE06's, which may itself be too wide."], "caution": "Some of these results are doubtful; see the notes after them.", "structure": {"cell": {"a": 15.113, "b": 10.405, "c": 7.034}, "sites": [["K", "4a", 0, 0.1226, 0], ["K", "8b", 0.2232, 0.3571, 0.1813], ["Pd", "4a", 0, 0.2495, 0.5257], ["H", "4a", 0, 0.4924, 0.7517], ["S", "8b", 0.1091, 0.3544, 0.6822], ["Cl", "8b", 0.1119, 0.1191, 0.3752], ["O", "8b", 0.0787, 0.4882, 0.7459], ["O", "8b", 0.1286, 0.2763, 0.8534], ["O", "8b", 0.1897, 0.3745, 0.5691]], "relaxed_in": "r²SCAN", "starting_structure": "a calculated one from the Materials Project"}, "values": {"filled_shells": {"K 3p": {"electrons_per_atom": 6.0, "centre_eV": -11.76, "lower_mark_eV": -12.0, "upper_mark_eV": -11.6}, "Pd 4d": {"electrons_per_atom": 9.0, "centre_eV": -1.77, "lower_mark_eV": -4.1, "upper_mark_eV": -0.5}, "H 1s": {"electrons_per_atom": 0.4, "centre_eV": -9.0, "lower_mark_eV": -10.7, "upper_mark_eV": -4.7}, "S 3p": {"electrons_per_atom": 1.9, "centre_eV": -6.62, "lower_mark_eV": -9.2, "upper_mark_eV": -2.9}, "Cl 3p": {"electrons_per_atom": 5.6, "centre_eV": -1.96, "lower_mark_eV": -3.5, "upper_mark_eV": -0.8}, "O 2p": {"electrons_per_atom": 4.9, "centre_eV": -3.37, "lower_mark_eV": -7.5, "upper_mark_eV": -1.0}}, "shares_within_0.3_eV_of_the_valence_band_top_percent": {"Pd 4d": 42, "O 2p": 28, "S 3p": 7, "Cl 3p": 1, "the rest": 22}, "shares_within_0.3_eV_of_the_conduction_band_bottom_percent": {"Pd 4d": 33, "O 2p": 17, "Cl 3p": 14, "S 3p": 13, "the rest": 22}, "shares_of_the_highest_filled_state_percent": {"Pd 4d": 38, "O 2p": 32, "S 3p": 8, "Cl 3p": 1, "the rest": 21}, "shares_of_the_lowest_empty_state_percent": {"Pd 4d": 34, "O 2p": 14, "Cl 3p": 12, "S 3p": 12, "the rest": 28}}, "ground_state": {"method": "r²SCAN", "program": "our DFT code", "energy_above_hull_meV_per_atom": 62, "magnetic_order": "none"}, "notes_on_the_results": {"notes": ["What a shell has below the lowest energy that is counted, as in the 2s bands of N, O and F, is left out, so its count can be short. That limit may run through a band here, so the marks and centres of H 1s may depend on it.", "The highest energy at which K 3p holds most of the states is −11.56 eV, and the next band begins 0.75 eV above that."]}, "run_times": {"this_property": ["Our DFT code, r²SCAN single point with density of states (30 atoms, 36 k-points, 392-point k-mesh for the density of states): 95 s on 16 vCPUs (AMD EPYC)."]}}